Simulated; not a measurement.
{"formula": "La3YAu4", "space_group": "P4/mmm", "property": "plasma frequency and Fermi velocity", "method": {"name": "r²SCAN", "program": "The DFT code and BoltzTraP2 26.3.1", "known_error": "In our tests on 28 metals, its plasma frequencies missed the measured ones by 13% in the median and were mostly too high, most of all in the magnets Fe and FeSn, at 1.7 and 2.6 times the measured."}, "notes": ["BoltzTraP2 interpolated the bands from 1708 irreducible k-points. The sums over the Fermi surface are at 300 K, without spin–orbit coupling. The plasma frequency is Drude's, unscreened. All electrons are taken to have one mean free path λ, which isn't calculated. Correlations that make electrons heavier are left out."], "structure": {"cell": {"a": 3.706, "c": 15.04}, "sites": [["La", "1a", 0, 0, 0], ["La", "2g", 0, 0, 0.256], ["Y", "1b", 0, 0, 0.5], ["Au", "2h", 0.5, 0.5, 0.1272], ["Au", "2h", 0.5, 0.5, 0.391]], "relaxed_in": "r²SCAN", "starting_structure": "a calculated one from the Alexandria database"}, "values": {"plasma_frequency_eV": 4.89, "rms_fermi_velocity_1e5_m_per_s": 5.77, "resistivity_times_mean_free_path_1e-16_ohm_m2": 12.6, "lowest_plasma_frequency_eV": 4.13, "highest_plasma_frequency_eV": 5.22, "resistivity_times_mean_free_path_along_best_axis_1e-16_ohm_m2": 11.0, "resistivity_times_mean_free_path_along_worst_axis_1e-16_ohm_m2": 17.4}, "ground_state": {"method": "r²SCAN", "program": "dft", "energy_above_hull_meV_per_atom": 63, "magnetic_order": "none"}, "notes_on_the_results": {"notes": ["The plasma frequency is 5.22 eV in the ab plane and 4.13 along c, with a root mean square of 4.89. On their own k-mesh, these sums have 0.71 states per eV and atom at the Fermi level.", "The resistivity times λ is 11.0 × 10⁻¹⁶ Ω m² in the ab plane and 17.4 along c, with a harmonic mean of 12.6."]}, "run_times": {"this_property": ["r²SCAN single point with band energies, 2 runs (8 atoms, 256 k-points): 44 s (bands at 56 k-points) and 48 s (bands at 110 k-points) on 4 vCPUs (Intel Xeon).", "r²SCAN single point with band energies, 8 runs (8 atoms, 256 k-points): from 9 s (bands at 320 k-points) to 49 s (bands at 854 k-points) on 16 vCPUs, summing to 3.1 min.", "BoltzTraP2, band interpolation and Boltzmann transport, 5 runs (8 atoms): from 7 s (10 bands, 110 irreducible k-points) to 26 s (10 bands, 1,708 irreducible k-points) on 4 vCPUs (AMD EPYC), summing to 61 s.", "Together these used 59 vCPU-minutes."]}}